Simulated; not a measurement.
{"formula": "CrP4", "space_group": "C2/c", "property": "Bader charges", "method": {"name": "r²SCAN, with Bader's analysis of the density", "program": "our DFT code", "known_error": "In our tests on over 100 crystals, our DFT code's and VASP's mean charges of an element differed by 0.01 e in the median, and by about 0.3 e at most, in perchlorates, where our DFT code's match a calculation with all the electrons."}, "notes": ["Sites are numbered by element in the order of the structure's list, and are given only where an element's atoms differ by 0.05 e or more.", "A Bader charge is not an oxidation state: in a salt it's usually smaller, and in an alloy it also counts how the atoms share the space.", "Our own script averages the atoms' charges, and gives any maximum of the density on a bond between two like atoms of a non-metal or metalloid to those atoms.", "Electrons between the atoms, as in an electride, count as an atom's unless the density has a maximum there.", "The remaining notes are on the crystal's structure and ground state.", "A crystal with this formula and space group has been made, but this one began from another, predicted structure, and needn't have the same arrangement of atoms.", "r²SCAN puts the magnetic metals Cr, Fe and Co too low in energy beside many of their compounds, so one that has been made can seem unstable, most of all where that element is among its competing phases.", "r²SCAN can give a metal moments that are too large, or that the real one lacks, and can choose the wrong order."], "caution": "The crystal's structure or ground state is in some doubt; see the notes after the results.", "values": {"mean_charges_e": {"Cr": 0.97, "P": -0.24}, "charges_of_unlike_sites_e": {"P1": -0.35, "P2": -0.17, "P3": -0.3, "P4": -0.14, "P5": -0.15, "P6": -0.31, "P7": -0.15, "P8": -0.38}, "mean_basin_volumes_Å3": {"Cr": 10.0, "P": 17.1}}, "structure": {"cell": {"a": 10.831, "b": 5.166, "c": 22.537, "beta": 96.15}, "sites": [["Cr", "8f", 0.0682, 0.1137, 0.433], ["Cr", "8f", 0.1823, 0.321, 0.3155], ["P", "8f", 0.023, 0.0347, 0.3292], ["P", "8f", 0.0263, 0.3685, 0.8], ["P", "8f", 0.0834, 0.1799, 0.5383], ["P", "8f", 0.0871, 0.4215, 0.0747], ["P", "8f", 0.1596, 0.4831, 0.6692], ["P", "8f", 0.1704, 0.1385, 0.2135], ["P", "8f", 0.2206, 0.1956, 0.9505], ["P", "8f", 0.2257, 0.4065, 0.4186]], "relaxed_in": "r²SCAN", "starting_structure": "a guess, made by putting other elements into another crystal's structure, and relaxing or resizing it with learned potentials"}, "ground_state": {"method": "r²SCAN", "program": "our DFT code", "energy_above_hull_meV_per_atom": 19, "magnetic_order": "antiferromagnetic"}, "notes_on_the_results": {"notes": ["The remaining notes are on the crystal's structure and ground state.", "The crystal lies 19 meV per atom above another structure of this formula, one built by analogy with a form of MnP₄, in space group C2/c too but with its atoms arranged differently."]}, "run_times": {"this_property": ["Our DFT code, r²SCAN single point with Bader charges (40 atoms, 160 k-points, spin-polarised): 12 min on 16 vCPUs (Intel Xeon)."]}}